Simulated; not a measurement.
{"formula": "CrMoO3", "space_group": "R-3", "property": "lattice thermal conductivity", "of": {"temperature_K": 300}, "method": {"name": "the phonons' Boltzmann equation with three-phonon, four-phonon and isotope scattering but none by spins, and wave-like tunnelling between branches, on forces from r²SCAN+U", "program": "Our DFT code, phono3py 4.13 and FourPhonon 1.3, with our own scripts for the force constants", "known_error": "In our test of r²SCAN near 300 K on 44 crystals that are bonded in three dimensions, it lay typically 13% above single crystals' measured values and 50% above polycrystals', and one in ten was off by a factor of 2. None of those was a metal or a magnet, or held hydrogen."}, "notes": ["Cr and Mo are ordered here on sites with like surroundings, over which a real sample may mix them at random. The conductivity is the ordered model's. Scattering by disorder is left out, so the disordered alloy's may be several times lower, above all where it mixes unlike masses.", "The conductivity is a mean over directions, for the perfect lattice as it is at 0 K, whether or not that survives to this temperature.", "The force constants were fitted to the forces in 142 randomly displaced supercells, with Born charges found by perturbation theory in our DFT code with PBEsol+U, on the crystal as relaxed in that, with a U of 2.8 eV on Cr and 4.38 eV on Mo.", "The forces are those of the antiferromagnetic state that was calculated, at 0 K. Heat that the spins carry is left out, and so is their scattering of phonons. That scattering would lower the lattice's part, above all where the spins are disordered. In our test at 300 K, MnF₂, MnO and MnTe, and NiO and Fe₂O₃ with a U, came out at 0.7 to 1.4 times their measured conductivities, but Cr₂O₃ at 3.4 times.", "The strongest bonds set the cubic forces' share, which says little of a loosely held atom.", "The carriers' medians are weighted by the heat that each mode carries, and that of the free path needn't be the product of the other two. These medians follow whichever modes still carry the heat, so more scattering can raise them.", "Branches are counted from the lowest at each wavevector.", "The phonons' mesh has 1,089 wavevectors, and a listed mode's share of the heat is that of all its equivalent wavevectors together. The modes nearest Γ also stand for the longer waves that the mesh misses, so their shares, and those of the lowest frequencies, depend on the mesh.", "Tunnelling between branches is in the conductivity, and is left out of the shares of the heat and of the medians.", "The grains' walls are taken to scatter every phonon. The values by axis within one grain include tunnelling.", "The heat capacity and the diffusivity too are the vibrations' alone.", "Wavevectors q are in the reciprocal axes of the conventional cell.", "The remaining notes are on the crystal's structure and ground state.", "In r²SCAN+U, our DFT code puts Mo₂O₃, of which our lists have no measured sample, 0.2 eV per Mo below a mixture of Mo and MoO₂, with the metal at its fitted energy. VASP, whose U acts on other orbitals, puts it 0.1 eV above. So the energy of a reaction in which trivalent Mo changes its valence is unsure by a few tenths of an eV per Mo, which can bear on the energy above the hull.", "The gap in r²SCAN+U may be too narrow, but a U on Mo or W can also open a gap in a crystal that is really a metal.", "r²SCAN+U can choose the wrong magnetic order, or give one to a crystal that really has none."], "caution": "The crystal's structure or ground state is in some doubt; see the notes after the results.", "values": {"conductivity_W_per_m_K": 34, "conductivity_by_axis_W_per_m_K": {"a": 32, "b": 32, "c": 40}, "isotopically_pure_conductivity_W_per_m_K": 36, "conductivity_in_100_nm_grains_W_per_m_K": 14, "conductivity_by_axis_within_one_100_nm_grain_W_per_m_K": {"a": 14, "b": 14, "c": 16}, "frequency_below_which_heat_is_carried_in_100_nm_grains_cm-1": {"50%": 115, "90%": 247}, "percent_of_heat_by_the_lowest_three_branches_in_100_nm_grains": 79, "lattice_thermal_diffusivity_mm2_per_s": 12, "isochoric_heat_capacity_MJ_per_m3_K": 2.82, "heat_carriers": {"median_free_path_nm": 150, "median_speed_km_per_s": 3.8, "median_lifetime_ps": 32, "percent_of_heat_capacity_that_carries_half_the_heat": 0.87}, "frequency_below_which_heat_is_carried_cm-1": {"50%": 79, "90%": 165}, "percent_of_heat_by_frequency_cm-1": {"0 to 25": 4, "25 to 50": 24, "50 to 75": 18, "75 to 100": 18, "100 to 125": 15, "125 to 150": 8, "150 to 175": 4, "175 to 200": 2, "200 to 225": 1, "225 to 250": 1, "over 250": 4}, "percent_of_heat_by_branch": {"1": 41, "2": 25, "3": 25, "4": 1, "5": 1, "6": 1, "7 to 30": 7}, "modes_that_carry_the_most_heat": [{"branch": 3, "at": "q = (1/11, 0, 0)", "equivalent_wavevectors": 6, "frequency_cm-1": 48, "speed_km_per_s": 7.2, "lifetime_ps": 120, "percent_of_heat": 6.6}, {"branch": 1, "at": "q = (1/11, 0, 0)", "equivalent_wavevectors": 6, "frequency_cm-1": 24, "speed_km_per_s": 3.8, "lifetime_ps": 260, "percent_of_heat": 3.8}, {"branch": 3, "at": "q = (0, 0, 1/3)", "equivalent_wavevectors": 2, "frequency_cm-1": 56, "speed_km_per_s": 7.2, "lifetime_ps": 150, "percent_of_heat": 3.4}, {"branch": 2, "at": "q = (1/11, 0, 0)", "equivalent_wavevectors": 6, "frequency_cm-1": 33, "speed_km_per_s": 5.1, "lifetime_ps": 120, "percent_of_heat": 3.2}, {"branch": 1, "at": "q = (0, 1/11, 1/3)", "equivalent_wavevectors": 6, "frequency_cm-1": 34, "speed_km_per_s": 3.7, "lifetime_ps": 210, "percent_of_heat": 2.9}, {"branch": 1, "at": "q = (1/11, 0, 1/3)", "equivalent_wavevectors": 6, "frequency_cm-1": 33, "speed_km_per_s": 3.2, "lifetime_ps": 260, "percent_of_heat": 2.8}, {"branch": 2, "at": "q = (0, 1/11, 1/3)", "equivalent_wavevectors": 6, "frequency_cm-1": 39, "speed_km_per_s": 4.5, "lifetime_ps": 110, "percent_of_heat": 2.3}, {"branch": 3, "at": "q = (1/11, 0, 1/3)", "equivalent_wavevectors": 6, "frequency_cm-1": 79, "speed_km_per_s": 7.5, "lifetime_ps": 33, "percent_of_heat": 1.8}], "heat_capacity_weighted_anharmonic_linewidth_percent_of_frequency": 0.63, "cubic_forces_at_classical_thermal_displacements_percent_of_harmonic": 15, "four_phonon_percent_of_heat_carrying_phonons_scattering": 2, "tunnelling_percent_of_conductivity": 1}, "structure": {"cell": {"a": 5.094, "c": 14.424}, "sites": [["Cr", "6c", 0, 0, 0.1552], ["Mo", "6c", 0, 0, 0.3468], ["O", "18f", 0.0118, 0.3138, 0.7553]], "relaxed_in": "r²SCAN+U (U = 1 eV on Cr and 2.7 eV on Mo)", "starting_structure": "a calculated one from the Open Quantum Materials Database"}, "ground_state": {"method": "r²SCAN+U", "program": "our DFT code", "energy_above_hull_meV_per_atom": 2, "magnetic_order": "antiferromagnetic"}, "notes_on_the_results": {"notes": ["The conductivity would be 2% higher without four-phonon scattering, and unchanged in the relaxation-time approximation.", "Our own correction for the longest sound waves, which phono3py's mesh samples poorly, gives 13% of the conductivity.", "By the fitted force constants, the lowest optical mode at Γ is 205 cm⁻¹, moving the atoms mostly along c, with 92% of its kinetic energy on Mo; and the lowest mode of the waves that double the cell, at q = (0, 1/2, 1), is 111 cm⁻¹, with 57% of its kinetic energy on Mo, 22% on Cr and 21% on O. A mode can be low because its atoms are heavy, so these shares needn't show which atom is held most loosely.", "A separate calculation of its harmonic spectrum, by frozen waves, found no imaginary mode at its own wavevectors.", "The remaining notes are on the crystal's structure and ground state.", "A U works against bonds between atoms of Mo or W, and favours moments in their place. In this crystal, atoms of Mo or W have moments, and their polyhedra share edges or faces. Not all such neighbours really bond. But if these do, their moments, their couplings and the gap may be false, and a form with shorter bonds may be more stable. An oxide may also seem much more stable than it is: of 36 with such moments, the U lowered the energy above the hull in 28, and by over 100 meV per atom in 11."]}, "run_times": {"this_property": ["Drawing of randomly displaced supercells: 2 s on 4 vCPUs (AMD EPYC).", "Our DFT code, r²SCAN+U single point, 118 runs (spin-polarised): from 8 s (30 atoms, 18 k-points) to 27 s (50 atoms, 12 k-points) on 16 vCPUs (AMD EPYC), summing to 31 min.", "Our DFT code, r²SCAN+U single point, 28 runs (30 atoms, spin-polarised): from 19 s (9 k-points) to 29 s (12 k-points) on 4 vCPUs (AMD EPYC), summing to 11 min.", "Our DFT code, PBEsol+U single point, 2 runs (10 atoms, spin-polarised): 8 s (98 k-points) and 22 s (432 k-points) on 4 vCPUs (AMD EPYC).", "Our DFT code, PBEsol+U relaxation (10 atoms, 98 k-points, spin-polarised, 6 steps): 16 s on 4 vCPUs (AMD EPYC).", "Our DFT code, PBEsol+U single point with band energies (10 atoms, 432 k-points, bands at 92 k-points, spin-polarised): 13 s on 16 vCPUs (AMD EPYC).", "Our DFT code, PBEsol+U single point with band energies, 2 runs (10 atoms, 432 k-points, spin-polarised): 24 s (bands at 23 k-points) and 24 s (bands at 30 k-points) on 4 vCPUs (AMD EPYC).", "Our DFT code, PBEsol+U DFPT permittivity and Born charges with their ground state (10 atoms, 162 k-points, further k-points of its own for the field's response, spin-polarised): 20 s on 16 vCPUs (AMD EPYC).", "phono3py and FourPhonon, phonon Boltzmann transport with three-phonon scattering and randomly sampled four-phonon processes, after a fit of force constants to given forces (10 atoms, 1,089 three-phonon q-points): 5.4 min on 16 vCPUs (AMD EPYC).", "Together these used 11 vCPU-hours."]}}